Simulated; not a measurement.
{"step": "CHCHCHCC* → CHCHCH* + C2*", "covered_by": "Si*, 18 in the cell, or 16.1 a nm²", "face": "CoSi₂(111)", "about": "Part of a network of reactions for the thermal atomic layer deposition of CoSi2 on itself. The slab was cut from the crystal at rev-vdW-DF2's lattice (a = 5.349 Å), and is 10.7 Å thick, with its lowest 50% of atoms held and Si outermost. In rev-vdW-DF2 it had the lowest surface energy of 18 endings of 9 low-index faces that aren't polar, each in its smallest cell, at chemical potentials midway between those of the film's equilibria with its two neighbouring solids. In rev-vdW-DF2's tests of this slab with Cl, CO and an adatom, a finer k-mesh than the energies' moved an energy of adsorption by up to 0.02 eV (1.6%), a wider cell (where the site was the same) by 0.01 eV (1.2%), and more held layers by 0.09 eV (7.5%), where the percentages are of those energies' mean size.", "method": "Plane-wave PAW DFT in our DFT code. rev-vdW-DF2 made the structures and vibrations, from starts that learned potentials proposed, and r²SCAN+rVV10, optB88-vdW and RPBE are single points on those structures. optB88-vdW is close kin to rev-vdW-DF2, so their agreement shows little. RPBE has no dispersion, so it binds large fragments too weakly, to the slab and to each other. A star marks what is adsorbed. Energies are electronic, with no zero-point energy unless they say so. PET-MAD ran with D3 dispersion. The slab is Co36Si72, with its lowest 54 atoms held, in a cell of 1.12 nm² by 30 Å, with a dipole correction. Its k-mesh is 2×2 shifted for structures and 3×3 shifted for energies, which are extrapolated from a Gaussian smearing of 0.2 eV. Each energy had a search for lower electronic states. rev-vdW-DF2's also tested for a magnet, and the other methods have spin only where it found one. In a bond or a structure the slab's atoms are marked (s) and the layer's (l), and z is from the slab's highest atom under the layer alone. Atoms count as bonded within 1.22 times the sum of their covalent radii plus 0.1 Å, and hollows of different stacking aren't told apart. Wavenumbers are with the slab held still, so by the reduced mass the stretch of a bond to one of its atoms is too low, by up to about half where that atom is much the lighter. The layer is held still too, so the stretch of a heavy atom's bond to one of its light atoms can be several times too low. The layer serves as the surface. Its atoms stay near their places in the lowest arrangement found in which all touch the slab, and none of the slab's moves by over about 1.8 Å. Each energy is taken against that layer alone. Whatever the equation names is added to the whole layer. Whether such a layer would form, or last at a process's temperature, isn't tested here. Each reactant and product is at its lowest found, in a cell of its own with the whole layer.", "the_layer_alone_in_rev-vdW-DF2": {"copies_by_their_bonds": {"Si to 1 Si": 9, "Si to 1 Co and 3 Si": 9}, "contacts_of_bonding_length_between_copies": {"Si–Si": 27}}, "search": "The learned potential PET-MAD began 18 scans and 40 guesses with the bonds half made, and refined the lowest. DFT tried 3 of its lowest paths, and a lower one may exist. Moves between sites are taken to be faster than the step.", "known_errors": ["Against 15 barriers of small molecules on Ru, Rh, Ir and NiAl, derived from measurements (three are those of functionals that match molecular beams, one of them RPBE), the mean absolute error was 0.41 eV (46% of the mean size) in rev-vdW-DF2, 0.50 (55%) in r²SCAN+rVV10, 0.35 (39%) in optB88-vdW and 0.16 (18%) in RPBE. On average rev-vdW-DF2 put the 7 from the gas 0.56 eV (77%) too low, the 5 splittings on the surface 0.29 eV (31%) too low and the 3 recombinations 0.28 eV (22%) too high. In rev-vdW-DF2, 29 differences between them of over 0.2 eV (0.87 on average) were 58% off, and 86% had the right sign. So rev-vdW-DF2 missed our pass mark (0.2 eV and 25%, with differences under 50% off and 85% right in sign). RPBE met it. Trends between faces are barely tested. No measured case had a halogen, a precursor or a large ligand, or was on Mo or a silicide.", "That check is of clean faces. Among spectators only two values were checked, water's binding among O on Ru and CO's barrier to burning among O on Rh (with 0.44 of a layer, against the measured 0.5), and the mean absolute error was 0.18 eV (20% of the mean size) in rev-vdW-DF2, 0.33 (37%) in r²SCAN+rVV10, 0.18 (21%) in optB88-vdW and 0.27 (30%) in RPBE. These are too few for a pass.", "A lower arrangement may exist. A fragment that is no step's reactant has seldom had such a start.", "Of 161 random states and tops on covered faces, a search twice as long from another seed found one lower by over 0.1 eV for 29 (18%), by 1.12 eV at most, and only a higher one for 25. It found one for 1 of the 2 that had none.", "In 14 random cases with no spin in the narrower cells, VASP's r²SCAN+rVV10 gave the saddles' heights over their two ends within 0.008 eV of this program's on average (1.0% of their mean size), and 0.04 eV at worst."], "outcome": "The top is a saddle that was converged on DFT's forces, with a negative curvature along its mode. DFT relaxations from its two sides gave the structures before and after it. Those could stop at 0.05 eV/Å, so either may be a shelf and no true minimum.", "top_above_the_reactants_eV": {"covered": {"rev-vdW-DF2": 1.61, "r²SCAN+rVV10": 1.78, "optB88-vdW": 1.58, "RPBE": 1.64, "range": "0.20 eV, 12% of their mean size (0.20 eV without RPBE)"}, "clean": {"rev-vdW-DF2": 1.18, "r²SCAN+rVV10": 1.24, "optB88-vdW": 1.16, "RPBE": 1.24}}, "top_above_the_products_eV": {"covered": {"rev-vdW-DF2": 0.06, "r²SCAN+rVV10": 0.33, "optB88-vdW": 0.22, "RPBE": 0.41, "range": "0.35 eV, 137% of their mean size (0.27 eV without RPBE)"}, "clean": {"rev-vdW-DF2": 0.61, "r²SCAN+rVV10": 0.76, "optB88-vdW": 0.62, "RPBE": 0.66}}, "reaction_energy_eV": {"covered": {"rev-vdW-DF2": 1.54, "r²SCAN+rVV10": 1.44, "optB88-vdW": 1.36, "RPBE": 1.24, "range": "0.30 eV, 22% of their mean size (0.18 eV without RPBE)", "signs": "agree"}, "clean": {"rev-vdW-DF2": 0.57, "r²SCAN+rVV10": 0.48, "optB88-vdW": 0.54, "RPBE": 0.58}}, "rise_of_the_top_from_the_clean_face_eV": {"rev-vdW-DF2": 1.06, "r²SCAN+rVV10": 1.22, "optB88-vdW": 1.0, "RPBE": 1.13, "range": "0.22 eV, 20% of their mean size (0.22 eV without RPBE)", "signs": "agree"}, "rates": {"about": "By transition-state theory, at kT/h over the highest in free energy of the top and the two sides, with no tunnelling, diffusion or count of equivalent paths. Where two fragments meet, a constant is per site, and is to be multiplied by both coverages. The adsorbate's atoms vibrate harmonically on a rigid slab, with imaginary modes and those under 50 cm⁻¹ raised to that, which understates the entropy of what is loosely bound. They leave out the layer's own vibrations and the entropy of its arrangements.", "°C": [200, 300, 400], "forward": {"rev-vdW-DF2_zero_point_change_to_the_top_eV": -0.09, "rev-vdW-DF2_prefactor_over_the_top_at_300_°C_per_s": "1.2e+13", "log10_rate_constant_per_s": {"rev-vdW-DF2": [-3.1, -0.2, 1.8], "r²SCAN+rVV10": [-5.0, -1.7, 0.5], "optB88-vdW": [-2.8, 0.0, 2.0], "RPBE": [-3.5, -0.6, 1.5], "range": [2.2, 1.7, 1.5], "range_without_RPBE": [2.2, 1.7, 1.5]}}, "backward": {"rev-vdW-DF2_zero_point_change_to_the_top_eV": 0.02, "rev-vdW-DF2_prefactor_over_the_top_at_300_°C_per_s": "5.3e+11", "log10_rate_constant_per_s": {"rev-vdW-DF2": [10.9, 11.0, 11.1], "r²SCAN+rVV10": [8.0, 8.6, 9.1], "optB88-vdW": [9.3, 9.7, 9.9], "RPBE": [7.2, 8.0, 8.5], "range": [3.7, 3.0, 2.6], "range_without_RPBE": [2.9, 2.4, 2.0]}}}, "in_rev-vdW-DF2": {"apart": {"CHCHCHCC*": "C to 2 Si; C to 1 Si (×3)", "CHCHCH*": "C to 1 Si (×2)", "C2*": "C to 1 Si (×2)"}, "along_the_path": {"before": {"eV_against_the_top_on_the_structures_mesh": -1.42, "parting_C2–C3_Å": 1.45, "bonded": "C to 2 Si (×2); C to 1 Si"}, "top": {"eV_against_the_top_on_the_structures_mesh": 0.0, "parting_C2–C3_Å": 2.2, "bonded": "C to 2 Si (×2); C to 1 Si (×2)"}, "after": {"eV_against_the_top_on_the_structures_mesh": -0.57, "parting_C2–C3_Å": 3.39, "bonded": "C to 2 Si (×3); C to 1 Si"}}, "at_the_top": {"bonds_to_the_slab_Å": {"C1–Si(l)": [1.87, 1.92], "C2–Si(l)": [1.87], "C3–Si(l)": [1.91], "C7–Si(l)": [1.98, 2.02]}, "own_bonds_Å": {"C1–C2": 1.31, "C3–H4": 1.1, "C3–C5": 1.4, "C5–H6": 1.1, "C5–C7": 1.46, "C7–H8": 1.1}, "bader_charge_e": -3.6, "bader_charges_e": {"C1": -1.23, "C2": -0.74, "C3": -0.68, "H4": 0.04, "C5": -0.0, "H6": 0.04, "C7": -1.07, "H8": 0.04}, "work_function_eV": {"the_layer_alone": 5.13, "with_it": 4.37}, "wavenumbers_cm-1": "393i 191 233 266 343 353 392 422 512 569 602 676 758 896 947 987 1135 1202 1291 1391 1573 2983 3002 3024", "structure_Å": "C1 0.00 0.00 2.93; C2 -1.03 -0.69 3.34; C3 -2.72 0.41 4.22; H4 -2.34 1.12 4.96; C5 -3.31 -0.74 4.75; H6 -3.32 -0.82 5.85; C7 -3.64 -1.96 4.04; H8 -3.88 -2.80 4.72; Si(l) 0.65 1.75 2.87; Si(l) 0.76 -1.14 1.59; Si(l) -2.02 -2.20 2.85; Si(l) -3.07 1.16 2.50; Si(l) -4.86 -2.01 2.48"}}, "notes_on_the_results": {"doubts": ["The top moves an atom of the slab or the layer by 1.08 Å, so it doesn't simply lie on the face as that was cut."]}, "run_times": ["a search for a fragment's layers with the learned potential PET-MAD (134 atoms): 4,875 s on 16 vCPUs (AMD EPYC).", "anneals by molecular dynamics, and relaxations with a learned potential, and not DFT (126 atoms): 145 s on one shared H100.", "relaxations with a learned potential, and not DFT (126 atoms): 2 s on one shared H100.", "rev-vdW-DF2 relaxation of a slab in our DFT code, 3 runs (126 atoms): 55 to 87 s each on 16 vCPUs (AMD EPYC).", "rev-vdW-DF2 single point on a slab in our DFT code, with a search for lower electronic states, 4 runs (126 to 134 atoms): 33 to 710 s each on 16 vCPUs (AMD EPYC, Intel Xeon).", "a search for a fragment's poses with the learned potential PET-MAD (134 atoms): 2,187 s on 16 vCPUs (Intel Xeon).", "a search for a step's saddles with the learned potential PET-MAD (134 atoms): 2,961 s on 16 vCPUs (Intel Xeon).", "rev-vdW-DF2 search for a saddle and its ends in our DFT code, with the learned potential PET-MAD choosing the steps (134 atoms): 1,058 s on 16 vCPUs (AMD EPYC).", "r²SCAN+rVV10 single point on a slab in our DFT code, with a search for lower electronic states, 2 runs (126 to 134 atoms): 220 to 221 s each on 16 vCPUs (AMD EPYC).", "optB88-vdW single point on a slab in our DFT code, with a search for lower electronic states, 2 runs (126 to 134 atoms): 64 to 114 s each on 16 vCPUs (AMD EPYC, Intel Xeon).", "RPBE single point on a slab in our DFT code, with a search for lower electronic states, 2 runs (126 to 134 atoms): 60 to 77 s each on 16 vCPUs (AMD EPYC, Intel Xeon).", "rev-vdW-DF2 force constants of an adsorbate by finite differences in our DFT code, 2 runs (134 atoms): 516 to 660 s each on 16 vCPUs (AMD EPYC, Intel Xeon)."]}